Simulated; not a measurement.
{"formula": "Zn2GaO2N", "space_group": "Cmc2_1", "property": "lattice thermal conductivity", "of": {"temperature_K": 300}, "method": {"name": "the phonons' Boltzmann equation with three-phonon, four-phonon and isotope scattering, and wave-like tunnelling between branches, on forces from r²SCAN", "program": "The DFT code, phono3py 4.13 and FourPhonon 1.3, with our own scripts for the force constants", "known_error": "In our test of r²SCAN near 300 K on 44 crystals that are bonded in three dimensions, it lay typically 13% above single crystals' measured values and 50% above polycrystals', and one in ten was off by a factor of 2."}, "notes": ["The crystal is taken as perfectly ordered, and any mixing of its elements on one kind of site, as in a solid solution, would usually lower the conductivity, and greatly if their masses differ widely.", "The conductivity is a mean over directions, for the perfect lattice as it is at 0 K, whether or not that survives to this temperature.", "The force constants were fitted to the forces in 118 randomly displaced supercells, with Born charges found by perturbation theory with r²SCAN.", "The strongest bonds set the cubic forces' share, which says little of a loosely held atom.", "The carriers' medians are weighted by the heat that each mode carries, and that of the free path needn't be the product of the other two. These medians follow whichever modes still carry the heat, so more scattering can raise them.", "Branches are counted from the lowest at each wavevector.", "The phonons' mesh has 810 wavevectors, and a listed mode's share of the heat is that of all its equivalent wavevectors together. The modes nearest Γ also stand for the longer waves that the mesh misses, so their shares, and those of the lowest frequencies, depend on the mesh.", "Tunnelling between branches is in the conductivity, and is left out of the shares of the heat and of the medians.", "The grains' walls are taken to scatter every phonon. The values by axis within one grain have the bulk crystal's tunnelling.", "Wavevectors q are in the reciprocal axes of the conventional cell.", "The remaining notes are on the crystal's structure and ground state.", "The gap of an oxide of Zn, Cd, In or tetravalent Sn in r²SCAN is often half the real one."], "values": {"conductivity_W_per_m_K": 37, "conductivity_by_axis_W_per_m_K": {"a": 33, "b": 37, "c": 40}, "isotopically_pure_conductivity_W_per_m_K": 39, "conductivity_in_100_nm_grains_W_per_m_K": 14, "conductivity_by_axis_within_one_100_nm_grain_W_per_m_K": {"a": 12, "b": 14, "c": 16}, "frequency_below_which_heat_is_carried_in_100_nm_grains_cm-1": {"50%": 98, "90%": 191}, "percent_of_heat_by_the_lowest_three_branches_in_100_nm_grains": 61, "lattice_thermal_diffusivity_mm2_per_s": 13, "isochoric_heat_capacity_MJ_per_m3_K": 2.73, "heat_carriers": {"median_free_path_nm": 200, "median_speed_km_per_s": 3.0, "median_lifetime_ps": 61, "percent_of_heat_capacity_that_carries_half_the_heat": 0.94}, "frequency_below_which_heat_is_carried_cm-1": {"50%": 65, "90%": 145}, "percent_of_heat_by_frequency_cm-1": {"0 to 40": 19, "40 to 60": 20, "60 to 80": 24, "80 to 100": 15, "100 to 120": 9, "120 to 140": 4, "140 to 160": 3, "160 to 180": 2, "180 to 200": 2, "over 200": 3}, "percent_of_heat_by_branch": {"1": 29, "2": 29, "3": 25, "4": 2, "5": 2, "6": 2, "7 to 36": 11}, "modes_that_carry_the_most_heat": [{"branch": 3, "at": "q = (0, 1/9, 0)", "equivalent_wavevectors": 2, "frequency_cm-1": 43, "speed_km_per_s": 6.5, "lifetime_ps": 210, "percent_of_heat": 3.1}, {"branch": 3, "at": "q = (1/5, 1/9, 1/9)", "equivalent_wavevectors": 8, "frequency_cm-1": 75, "speed_km_per_s": 6.1, "lifetime_ps": 62, "percent_of_heat": 2.6}, {"branch": 3, "at": "q = (1/5, 0, 0)", "equivalent_wavevectors": 2, "frequency_cm-1": 45, "speed_km_per_s": 6.3, "lifetime_ps": 170, "percent_of_heat": 2.5}, {"branch": 3, "at": "q = (0, 1/9, 1/9)", "equivalent_wavevectors": 4, "frequency_cm-1": 61, "speed_km_per_s": 6.2, "lifetime_ps": 99, "percent_of_heat": 2.4}, {"branch": 3, "at": "q = (1/5, 0, 1/9)", "equivalent_wavevectors": 4, "frequency_cm-1": 62, "speed_km_per_s": 6.1, "lifetime_ps": 94, "percent_of_heat": 2.2}, {"branch": 3, "at": "q = (1/5, 1/9, 0)", "equivalent_wavevectors": 4, "frequency_cm-1": 61, "speed_km_per_s": 6.2, "lifetime_ps": 94, "percent_of_heat": 2.2}, {"branch": 2, "at": "q = (1/5, 1/9, 1/9)", "equivalent_wavevectors": 8, "frequency_cm-1": 38, "speed_km_per_s": 3.4, "lifetime_ps": 140, "percent_of_heat": 1.9}, {"branch": 3, "at": "q = (0, 0, 1/9)", "equivalent_wavevectors": 2, "frequency_cm-1": 50, "speed_km_per_s": 7.0, "lifetime_ps": 98, "percent_of_heat": 1.8}], "heat_capacity_weighted_anharmonic_linewidth_percent_of_frequency": 1.0, "cubic_forces_at_classical_thermal_displacements_percent_of_harmonic": 18, "four_phonon_percent_of_heat_carrying_phonons_scattering": 8, "tunnelling_percent_of_conductivity": 1}, "structure": {"cell": {"a": 9.607, "b": 5.59, "c": 5.229}, "sites": [["Zn", "8b", 0.1613, 0.1707, 0], ["Ga", "4a", 0, 0.3443, 0.4941], ["O", "8b", 0.1602, 0.1729, 0.6118], ["N", "4a", 0, 0.3433, 0.1331]], "relaxed_in": "r²SCAN", "starting_structure": "a calculated one from the Alexandria database"}, "ground_state": {"method": "r²SCAN", "program": "dft", "energy_above_hull_meV_per_atom": 18, "magnetic_order": "none"}, "notes_on_the_results": {"notes": ["The conductivity would be 8% higher without four-phonon scattering, and unchanged in the relaxation-time approximation.", "Our own correction for the longest sound waves, which phono3py's mesh samples poorly, gives 13% of the conductivity.", "By the fitted force constants, the lowest optical mode at Γ is 106 cm⁻¹, moving the atoms mostly along a, with 70% of its kinetic energy on Zn and 17% on Ga; and the lowest mode of the waves that double the cell, at q = (0, 0, 1/2), is 81 cm⁻¹, moving the atoms mostly along a, with 59% of its kinetic energy on Zn, 25% on Ga and 10% on O.", "A separate calculation of its harmonic spectrum, by frozen waves, found no imaginary mode at its own wavevectors."]}, "run_times": {"this_property": ["Drawing of randomly displaced supercells: 2 s on 4 vCPUs (Intel Xeon).", "r²SCAN single point, 100 runs: from 9 s (48 atoms, 12 k-points) to 25 s (60 atoms, 24 k-points) on 16 vCPUs (AMD EPYC), summing to 22 min.", "r²SCAN single point, 22 runs (36 atoms): from 16 s (9 k-points) to 57 s (18 k-points) on 4 vCPUs, summing to 10 min.", "r²SCAN DFPT permittivity and Born charges with their ground state (12 atoms, 5×5×5 k-mesh, further k-points of its own for the field's response): 55 s on 16 vCPUs (AMD EPYC).", "phono3py and FourPhonon, phonon Boltzmann transport with three-phonon scattering and randomly sampled four-phonon processes, after a fit of force constants to given forces (12 atoms, 810 three-phonon q-points): 4.4 min on 16 vCPUs (Intel Xeon).", "Together these used 8.1 vCPU-hours."]}}